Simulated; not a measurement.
{"formula": "YCo3C", "space_group": "Pm-3m", "property": "optical response and colour of a metal", "method": {"name": "r²SCAN", "program": "dft", "known_error": "In our tests on 21 metals, its reflectance near 633 nm missed the measured one by 4 percentage points in the median, but by 19 to 28 in copper, TiN and AuAl₂, and in an earlier test by 38 in VN."}, "notes": ["The spectrum is that of independent particles, without local fields or spin–orbit coupling. The free electrons' damping isn't calculated, but taken as 0.1 eV. The transitions between bands are smeared by 0.1 eV, and their lifetimes, which would smooth peaks and dips, are left out.", "A reflectance is a flat surface's at normal incidence, and the colour is that of its mirror reflection in daylight. They and ε are means over polarisations. The film is free-standing and has that mean ε, and the sunlight is AM1.5G. The sphere is far smaller than the wavelength, and a value for a range is a mean over photon energy.", "These are the figures of the magnetic order that is given, and can change much with that order. The plasma energy and colour can be far off if the moments are false.", "The lowest plasmon is taken as the first energy at which ε₁ rises through zero with an ε₂ under 2, or under 5 if that zero is sharp. The strongest peak of energy loss can lie far higher. Over 8 eV ε₁ often grazes zero, so the plasmon can be many eV wide, and another zero could have counted. Its energy hasn't been tested against measurement.", "The remaining notes are on the crystal's structure and ground state.", "r²SCAN puts the magnetic metals Cr, Fe and Co too low in energy beside many of their compounds, so one that has been made can seem unstable, most of all where that element is among its competing phases.", "r²SCAN can give a metal moments that are too large, or that the real one lacks, and can choose the wrong order."], "values": {"unscreened_plasma_energy_of_free_electrons_eV": 2.92, "lowest_plasmon_eV": 14.94, "interband_onset_eV": null, "reflectance_percent": {"450 nm": 42, "550 nm": 49, "633 nm": 52, "650 nm": 51}, "permittivity_at_633_nm": {"ε1": 11, "ε2": 24}, "interband_ε2": {"0.5 eV": 10, "0.75 eV": 18, "1 eV": 16, "1.25 eV": 16, "1.5 eV": 17, "2 eV": 24, "3 eV": 13, "5 eV": 10}, "colour_CIELAB": {"L*": 76, "a*": 1, "b*": 8, "C*": 8}, "sunlight_absorbed_by_an_opaque_piece_percent": 53, "daylight_through_a_10_nm_film_percent": 24, "absorption_of_a_small_sphere_in_water_um2_per_um3": {"400 to 700 nm": 13, "700 to 1350 nm": 4.3}, "mean_interband_ε2_from_800_to_2500_nm": 16}, "structure": {"cell": {"a": 3.953}, "sites": [["Y", "1a", 0, 0, 0], ["Co", "3c", 0, 0.5, 0.5], ["C", "1b", 0.5, 0.5, 0.5]], "relaxed_in": "r²SCAN", "starting_structure": "a calculated one from the Alexandria database"}, "ground_state": {"method": "r²SCAN", "program": "dft", "energy_above_hull_meV_per_atom": 192, "magnetic_order": "ferromagnetic"}, "notes_on_the_results": {"notes": ["The mean ε₁ first rises through zero at 0.50 eV, but with an ε₂ of 17 that is too damped to count as a plasmon. The lowest zero that is sharp, or has little loss, is the plasmon at 14.94 eV.", "Up to 8 eV, the mean ε₂ of the transitions between bands has local peaks of 24 at 2.0 eV and 9.3 at 7.7 eV. It is already over 1 at 0.3 eV, the lowest energy that is looked at, so no onset is given. A clear window, in which it stays under 1 just above the plasmon, is looked for only where the plasmon lies under 5 eV.", "The absorption of a small sphere of it in water has no strong, clear peak between 0.5 and 5 eV, but rises to 47 μm² per μm³ by 5 eV. The sphere's plasmon needs ε₁ near −3.5 and a small ε₂."]}, "run_times": {"this_property": ["r²SCAN single point with independent-particle optics (5 atoms, 1,458 k-points, 77 bands, k·p interpolation between the k-points, spin-polarised): 94 s on 4 vCPUs (Intel Xeon)."]}}